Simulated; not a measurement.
{"formula": "CrNb3(PO4)6", "space_group": "R3", "property": "infrared spectrum", "method": {"name": "r²SCAN+U (U = 1 eV on Cr), from the harmonic vibrations at Γ and the Born charges, with those charges from Berry phases, and with the electronic permittivity in HSE06", "program": "dft", "known_error": "In our tests of r²SCAN on 200 measured infrared and Raman lines of 41 crystals, half of the frequencies were within 1.6% and nine in ten within 7%, soft ones worst, but no intensity was compared with a measurement; none of those tests was on a magnet."}, "notes": ["In our tests HSE06's electronic permittivity was 5% below the measured one in MnO, and 7 to 25% below PBEsol+U's in four oxides.", "By symmetry, the optical modes are 33A + 33E, seen in both Raman and infrared spectra.", "Only a few kinds of bond are examined in naming a mode's motion, so it may also stretch others.", "The lines are at their harmonic, transverse frequencies. Stability away from Γ wasn't calculated. Intensities are areas, averaged over directions and for a mole of the formula as it's written. A relative one has the largest as 100. Brackets give the direction of the field that is absorbed. Only the main shares of the kinetic energy are given.", "The remaining notes are on the crystal's structure and ground state.", "In our tests on oxides, the gap in r²SCAN with a U missed measured ones by 0.5 eV on average, and was about as often too wide as too narrow.", "r²SCAN+U can choose the wrong magnetic order, or give one to a crystal that really has none."], "caution": "The crystal's structure or ground state is in some doubt; see the notes after the results.", "structure": {"cell": {"a": 8.615, "c": 22.204}, "sites": [["Cr", "3a", 0, 0, 0.0013], ["Nb", "3a", 0, 0, 0.2176], ["Nb", "3a", 0, 0, 0.4991], ["Nb", "3a", 0, 0, 0.715], ["P", "9b", 0.0042, 0.2789, 0.1051], ["P", "9b", 0.0084, 0.7183, 0.6083], ["O", "9b", 0.0159, 0.824, 0.5513], ["O", "9b", 0.048, 0.2106, 0.7622], ["O", "9b", 0.013, 0.8199, 0.2661], ["O", "9b", 0.0558, 0.2088, 0.0518], ["O", "9b", 0.1535, 0.4739, 0.1165], ["O", "9b", 0.1609, 0.4731, 0.83], ["O", "9b", 0.1736, 0.709, 0.3286], ["O", "9b", 0.1812, 0.7209, 0.6161]], "relaxed_in": "r²SCAN+U (U = 1 eV on Cr)", "starting_structure": "a calculated one from the Materials Project"}, "values": {"infrared_active_lines": 66, "strongest_line_cm-1": 913, "its_intensity_km_per_mol": 15125, "total_intensity_km_per_mol": 54439, "highest_polar_longitudinal_frequency_cm-1": 1298, "lines": [{"frequency_cm-1": 53, "symmetry": "E (⊥ c)", "relative_intensity": 0, "raman_active": true, "kinetic_energy": "O 90%", "motion": "turns PO₄ groups"}, {"frequency_cm-1": 85, "symmetry": "A (∥ c)", "relative_intensity": 0, "raman_active": true, "kinetic_energy": "O 96%", "motion": "turns PO₄ groups"}, {"frequency_cm-1": 118, "symmetry": "E (⊥ c)", "relative_intensity": 0, "raman_active": true, "kinetic_energy": "O 85%", "motion": "turns PO₄ groups"}, {"frequency_cm-1": 131, "symmetry": "A (∥ c)", "relative_intensity": 0, "raman_active": true, "kinetic_energy": "O 68%, Nb 25%", "motion": "turns PO₄ groups"}, {"frequency_cm-1": 136, "symmetry": "E (⊥ c)", "relative_intensity": 0, "raman_active": true, "kinetic_energy": "O 82%"}, {"frequency_cm-1": 146, "symmetry": "A (∥ c)", "relative_intensity": 0, "raman_active": true, "kinetic_energy": "Nb 39%, O 38%, P 22%"}, {"frequency_cm-1": 150, "symmetry": "E (⊥ c)", "relative_intensity": 0, "raman_active": true, "kinetic_energy": "O 49%, Nb 29%, P 18%"}, {"frequency_cm-1": 155, "symmetry": "A (∥ c)", "relative_intensity": 0, "raman_active": true, "kinetic_energy": "O 75%, P 18%", "motion": "shifts PO₄ groups"}, {"frequency_cm-1": 163, "symmetry": "E (⊥ c)", "relative_intensity": 0, "raman_active": true, "kinetic_energy": "O 44%, Nb 37%, P 19%"}, {"frequency_cm-1": 168, "symmetry": "A (∥ c)", "relative_intensity": 1, "raman_active": true, "kinetic_energy": "O 52%, P 24%, Nb 23%", "motion": "shifts PO₄ groups"}, {"frequency_cm-1": 176, "symmetry": "A (∥ c)", "relative_intensity": 0, "raman_active": true, "kinetic_energy": "O 77%"}, {"frequency_cm-1": 188, "symmetry": "E (⊥ c)", "relative_intensity": 2, "raman_active": true, "kinetic_energy": "O 45%, Nb 23%, P 20%"}, {"frequency_cm-1": 195, "symmetry": "A (∥ c)", "relative_intensity": 0, "raman_active": true, "kinetic_energy": "O 95%", "motion": "turns PO₄ groups"}, {"frequency_cm-1": 209, "symmetry": "E (⊥ c)", "relative_intensity": 0, "raman_active": true, "kinetic_energy": "O 83%", "motion": "turns PO₄ groups"}, {"frequency_cm-1": 218, "symmetry": "A (∥ c)", "relative_intensity": 0, "raman_active": true, "kinetic_energy": "O 80%"}, {"frequency_cm-1": 232, "symmetry": "E (⊥ c)", "relative_intensity": 2, "raman_active": true, "kinetic_energy": "O 84%", "motion": "turns PO₄ groups"}, {"frequency_cm-1": 262, "symmetry": "E (⊥ c)", "relative_intensity": 2, "raman_active": true, "kinetic_energy": "O 75%, Nb 19%"}, {"frequency_cm-1": 264, "symmetry": "A (∥ c)", "relative_intensity": 2, "raman_active": true, "kinetic_energy": "O 64%, Nb 33%"}, {"frequency_cm-1": 273, "symmetry": "E (⊥ c)", "relative_intensity": 0, "raman_active": true, "kinetic_energy": "O 76%, Nb 18%"}, {"frequency_cm-1": 279, "symmetry": "A (∥ c)", "relative_intensity": 2, "raman_active": true, "kinetic_energy": "O 63%, Nb 25%"}, {"frequency_cm-1": 282, "symmetry": "A (∥ c)", "relative_intensity": 7, "raman_active": true, "kinetic_energy": "O 70%, Nb 15%"}, {"frequency_cm-1": 303, "symmetry": "E (⊥ c)", "relative_intensity": 3, "raman_active": true, "kinetic_energy": "O 81%"}, {"frequency_cm-1": 308, "symmetry": "E (⊥ c)", "relative_intensity": 5, "raman_active": true, "kinetic_energy": "O 87%"}, {"frequency_cm-1": 314, "symmetry": "A (∥ c)", "relative_intensity": 6, "raman_active": true, "kinetic_energy": "O 85%"}, {"frequency_cm-1": 315, "symmetry": "E (⊥ c)", "relative_intensity": 7, "raman_active": true, "kinetic_energy": "O 48%, Nb 33%"}, {"frequency_cm-1": 317, "symmetry": "A (∥ c)", "relative_intensity": 0, "raman_active": true, "kinetic_energy": "O 62%, Nb 19%"}, {"frequency_cm-1": 336, "symmetry": "E (⊥ c)", "relative_intensity": 38, "raman_active": true, "kinetic_energy": "O 72%"}, {"frequency_cm-1": 353, "symmetry": "A (∥ c)", "relative_intensity": 13, "raman_active": true, "kinetic_energy": "O 66%, Cr 24%"}, {"frequency_cm-1": 370, "symmetry": "E (⊥ c)", "relative_intensity": 2, "raman_active": true, "kinetic_energy": "O 75%"}, {"frequency_cm-1": 373, "symmetry": "A (∥ c)", "relative_intensity": 0, "raman_active": true, "kinetic_energy": "O 83%", "motion": "shifts PO₄ groups"}, {"frequency_cm-1": 376, "symmetry": "E (⊥ c)", "relative_intensity": 6, "raman_active": true, "kinetic_energy": "O 88%", "motion": "bends PO₄ groups"}, {"frequency_cm-1": 410, "symmetry": "E (⊥ c)", "relative_intensity": 0, "raman_active": true, "kinetic_energy": "O 93%", "motion": "bends PO₄ groups"}, {"frequency_cm-1": 420, "symmetry": "A (∥ c)", "relative_intensity": 0, "raman_active": true, "kinetic_energy": "O 96%", "motion": "bends PO₄ groups"}, {"frequency_cm-1": 422, "symmetry": "E (⊥ c)", "relative_intensity": 0, "raman_active": true, "kinetic_energy": "O 93%", "motion": "bends PO₄ groups"}, {"frequency_cm-1": 438, "symmetry": "A (∥ c)", "relative_intensity": 0, "raman_active": true, "kinetic_energy": "O 95%", "motion": "bends PO₄ groups"}, {"frequency_cm-1": 445, "symmetry": "E (⊥ c)", "relative_intensity": 0, "raman_active": true, "kinetic_energy": "O 91%", "motion": "bends PO₄ groups"}, {"frequency_cm-1": 449, "symmetry": "A (∥ c)", "relative_intensity": 0, "raman_active": true, "kinetic_energy": "O 95%", "motion": "bends PO₄ groups"}, {"frequency_cm-1": 457, "symmetry": "A (∥ c)", "relative_intensity": 0, "raman_active": true, "kinetic_energy": "O 73%, Nb 16%", "motion": "bends PO₄ groups"}, {"frequency_cm-1": 540, "symmetry": "E (⊥ c)", "relative_intensity": 0, "raman_active": true, "kinetic_energy": "O 55%, P 43%", "motion": "bends PO₄ groups"}, {"frequency_cm-1": 554, "symmetry": "A (∥ c)", "relative_intensity": 0, "raman_active": true, "kinetic_energy": "O 54%, P 39%", "motion": "bends PO₄ groups"}, {"frequency_cm-1": 558, "symmetry": "E (⊥ c)", "relative_intensity": 0, "raman_active": true, "kinetic_energy": "P 51%, O 48%", "motion": "bends PO₄ groups"}, {"frequency_cm-1": 564, "symmetry": "A (∥ c)", "relative_intensity": 0, "raman_active": true, "kinetic_energy": "O 51%, P 43%", "motion": "bends PO₄ groups"}, {"frequency_cm-1": 576, "symmetry": "E (⊥ c)", "relative_intensity": 1, "raman_active": true, "kinetic_energy": "O 54%, P 36%", "motion": "bends PO₄ groups"}, {"frequency_cm-1": 583, "symmetry": "A (∥ c)", "relative_intensity": 0, "raman_active": true, "kinetic_energy": "O 54%, P 46%", "motion": "bends PO₄ groups"}, {"frequency_cm-1": 597, "symmetry": "E (⊥ c)", "relative_intensity": 0, "raman_active": true, "kinetic_energy": "O 53%, P 35%", "motion": "bends PO₄ groups"}, {"frequency_cm-1": 602, "symmetry": "A (∥ c)", "relative_intensity": 0, "raman_active": true, "kinetic_energy": "O 55%, P 33%", "motion": "bends PO₄ groups"}, {"frequency_cm-1": 628, "symmetry": "A (∥ c)", "relative_intensity": 4, "raman_active": true, "kinetic_energy": "O 56%, P 44%", "motion": "bends PO₄ groups"}, {"frequency_cm-1": 634, "symmetry": "E (⊥ c)", "relative_intensity": 0, "raman_active": true, "kinetic_energy": "O 57%, P 38%", "motion": "bends PO₄ groups"}, {"frequency_cm-1": 661, "symmetry": "E (⊥ c)", "relative_intensity": 0, "raman_active": true, "kinetic_energy": "O 61%, P 31%", "motion": "bends PO₄ groups"}, {"frequency_cm-1": 669, "symmetry": "A (∥ c)", "relative_intensity": 0, "raman_active": true, "kinetic_energy": "O 62%, P 28%", "motion": "bends PO₄ groups"}, {"frequency_cm-1": 913, "symmetry": "E (⊥ c)", "relative_intensity": 100, "raman_active": true, "kinetic_energy": "O 65%, P 34%", "motion": "stretches P–O antisymmetrically"}, {"frequency_cm-1": 920, "symmetry": "E (⊥ c)", "relative_intensity": 11, "raman_active": true, "kinetic_energy": "O 70%, P 30%", "motion": "stretches P–O antisymmetrically"}, {"frequency_cm-1": 926, "symmetry": "A (∥ c)", "relative_intensity": 54, "raman_active": true, "kinetic_energy": "O 64%, P 35%", "motion": "stretches P–O antisymmetrically"}, {"frequency_cm-1": 941, "symmetry": "A (∥ c)", "relative_intensity": 0, "raman_active": true, "kinetic_energy": "O 64%, P 36%", "motion": "stretches P–O antisymmetrically"}, {"frequency_cm-1": 950, "symmetry": "E (⊥ c)", "relative_intensity": 7, "raman_active": true, "kinetic_energy": "O 67%, P 33%", "motion": "stretches P–O antisymmetrically"}, {"frequency_cm-1": 958, "symmetry": "E (⊥ c)", "relative_intensity": 21, "raman_active": true, "kinetic_energy": "O 68%, P 32%", "motion": "stretches P–O antisymmetrically"}, {"frequency_cm-1": 1057, "symmetry": "E (⊥ c)", "relative_intensity": 3, "raman_active": true, "kinetic_energy": "O 91%", "motion": "stretches P–O"}, {"frequency_cm-1": 1061, "symmetry": "A (∥ c)", "relative_intensity": 8, "raman_active": true, "kinetic_energy": "O 90%", "motion": "stretches P–O"}, {"frequency_cm-1": 1065, "symmetry": "E (⊥ c)", "relative_intensity": 5, "raman_active": true, "kinetic_energy": "O 93%", "motion": "stretches P–O"}, {"frequency_cm-1": 1112, "symmetry": "A (∥ c)", "relative_intensity": 0, "raman_active": true, "kinetic_energy": "O 99%", "motion": "stretches P–O symmetrically"}, {"frequency_cm-1": 1161, "symmetry": "E (⊥ c)", "relative_intensity": 11, "raman_active": true, "kinetic_energy": "O 67%, P 33%", "motion": "stretches P–O antisymmetrically"}, {"frequency_cm-1": 1168, "symmetry": "A (∥ c)", "relative_intensity": 12, "raman_active": true, "kinetic_energy": "O 67%, P 33%", "motion": "stretches P–O antisymmetrically"}, {"frequency_cm-1": 1179, "symmetry": "E (⊥ c)", "relative_intensity": 17, "raman_active": true, "kinetic_energy": "O 67%, P 33%", "motion": "stretches P–O antisymmetrically"}, {"frequency_cm-1": 1201, "symmetry": "A (∥ c)", "relative_intensity": 0, "raman_active": true, "kinetic_energy": "O 71%, P 29%", "motion": "stretches P–O antisymmetrically"}, {"frequency_cm-1": 1207, "symmetry": "A (∥ c)", "relative_intensity": 2, "raman_active": true, "kinetic_energy": "O 74%, P 26%", "motion": "stretches P–O antisymmetrically"}, {"frequency_cm-1": 1294, "symmetry": "A (∥ c)", "relative_intensity": 0, "raman_active": true, "kinetic_energy": "O 64%, P 36%", "motion": "stretches P–O antisymmetrically"}]}, "ground_state": {"method": "r²SCAN+U", "program": "dft", "energy_above_hull_meV_per_atom": 0, "magnetic_order": "ferromagnetic", "kind_of_order_is_decided_in_this_method": false}, "notes_on_the_results": {"notes": ["The Born charges, as means over directions and each element's atoms, are 3.88 for Cr, 7.04 for Nb, 4.83 for P and −2.25 for O. A line's dipole needn't follow from the mean Born charges, since their principal values run from 3.40 to 5.96 for P and from −5.41 to −0.94 for O.", "The remaining notes are on the crystal's structure and ground state.", "The magnetic order is undecided, since the lowest states are too close to rank with confidence. The spins lie 8.6 Å or more apart and hardly couple, so they would be paramagnetic at all but the lowest temperatures."]}, "run_times": {"this_property": ["r²SCAN+U finite-difference Γ-point phonons with their ground state (34 atoms, 50 k-points, spin-polarised): 51 min on 16 vCPUs (Intel Xeon).", "r²SCAN+U single point with Berry-phase polarisation, 69 runs (34 atoms, 4×4×4 k-mesh, spin-polarised): 20 s to 2.6 min each on 16 vCPUs, summing to 85 min.", "HSE06 single point (34 atoms, 2×2×2 k-mesh, spin-polarised): 52 s on 16 vCPUs (Intel Xeon).", "HSE06 DFPT permittivity and Born charges with their ground state (34 atoms, 2×2×2 k-mesh, further k-points of its own for the field's response, spin-polarised): 6.9 min on 32 vCPUs (Intel Xeon).", "Together these used 40 vCPU-hours."]}}